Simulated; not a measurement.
{"formula": "CaO", "space_group": "Fm-3m", "property": "relaxed structure and ground state", "method": {"name": "PBEsol", "program": "VASP 6.6.1", "in_general": "The crystal is relaxed with density functional theory in VASP, a plane-wave PAW code, using PBEsol, a GGA functional, with spin. DFT starts from a learned potential's guess (PET-MAD or PET-OMat) where that lies near the starting structure, and from the starting structure too where the guess goes far. A few collinear magnetic orders are tried wherever a moment survives, and the relaxation keeps the starting symmetry unless such an order lowers it. All this is at 0 K, for perfectly ordered crystals, without zero-point energy, spin–orbit coupling, a Hubbard U or long-range dispersion forces. VASP gives the energies, forces and stresses, and our own optimiser moves the atoms and the cell, with the stress corrected for the finite cutoff."}, "values": {"volume_Å3_per_atom": 13.55, "density_g_per_cm3": 3.44, "formation_energy_eV_per_atom": -3.057, "band_gap_eV": 3.54, "least_direct_gap_eV": 3.92, "magnetic_order": "none"}, "structure": {"cell": {"a": 4.768}, "sites": [["Ca", "4a", 0, 0, 0], ["O", "4b", 0.5, 0.5, 0.5]], "relaxed_in": "PBEsol", "starting_structure": "a measured one from the Crystallography Open Database", "before_relaxation": {"space_group": "Fm-3m", "cell": {"a": 4.811}, "sites": [["Ca", "4a", 0, 0, 0], ["O", "4b", 0.5, 0.5, 0.5]]}}, "measured": ["Measured at 300 K: a = 4.811 Å (Fiquet et al., Physics and Chemistry of Minerals, 1999; COD 9006712). The relaxed volume is 2.7% smaller."], "notes_on_the_results": {"notes": ["Relaxed CaO: space group Fm-3m, 2 atoms in the primitive cell, 13.55 Å³ per atom, 3.44 g/cm³", "Neighbours: Ca has 6 O at 2.38 Å [CaO₆ octahedron]. O has 6 Ca at 2.38 Å. The shortest Ca–Ca distance is 3.37 Å.", "Formation energy: −3.057 eV per atom, from fcc Ca (space group Fm-3m) and O₂ molecules.", "Magnetism: no moments survive from a start with parallel spins.", "Band gap (PBEsol): 3.54 eV, indirect, from Γ to X. The least direct gap is 3.92 eV, at X."]}, "run_times": {"this_calculation": ["VASP, PBEsol single point, 2 runs (2 atoms): 6 s (9×9×9 k-mesh) and 7 s (6×6×6 k-mesh, spin-polarised, light settings) on 16 vCPUs.", "The learned potential PET-OMat, finite-difference Hessian to precondition DFT's relaxation (2 atoms): 9 s on 4 vCPUs (AMD EPYC).", "VASP, PBEsol relaxation (2 atoms, 6×6×6 k-mesh, 2 steps): 11 s on 16 vCPUs (AMD EPYC).", "VASP, PBEsol single point with band energies (2 atoms, 7×7×7 k-mesh, bands at 78 k-points): 10 s on 16 vCPUs (AMD EPYC).", "Together these used 9.7 vCPU-minutes."]}}